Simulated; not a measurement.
{"material": "amorphous Hf₅₉Ta₄₁ oxide", "nominal_atomic_percent": {"Hf": 18.41, "O": 68.8, "Ta": 12.79}, "how_its_cells_were_made": "The learned potential PET-MAD-S 1.6 cooled 6 melts of about 97 atoms (starting temperature 4300 to 4500 K) at 94 to 99 K/ps, with its pressure corrected to DFT's, to 45% of their starting temperature, and then to 300 K in a few ps. VASP, in r²SCAN+rVV10 without spin, then relaxed each glass's atoms and volume at 0 K. Springs kept the hot anions from pairing. So fast a quench leaves more disorder than a real glass has, and the composition may really crystallise or unmix.", "cell": "Number 3 of 6. One cell's values scatter about the glass's.", "atoms_in_the_cell": {"Hf": 18, "O": 71, "Ta": 14}, "structure": {"method": "A learned potential's quench, last relaxed in r²SCAN+rVV10 by our DFT code.", "cubic_cell_side_angstrom": 11.015, "positions_angstrom": {"Hf": [[0.67, 8.9, 5.08], [8.1, 8.47, 0.02], [9.67, 3.21, 3.8], [5.67, 8.72, 2.2], [0.68, 0.36, 2.74], [6.76, 5.07, 2.95], [4.57, 1.71, 9.89], [3.15, 8.2, 7.6], [5.6, 9.44, 9.25], [7.38, 2.58, 1.12], [7.5, 4.6, 6.27], [6.66, 8.61, 6.09], [9.75, 6.38, 5.26], [0.12, 9.2, 8.96], [5.82, 6.1, 0.01], [8.39, 0.86, 9.84], [9.64, 0.19, 6.35], [0.21, 3.13, 6.63]], "O": [[10.06, 10.03, 2.11], [6.52, 1.97, 10.36], [5.0, 10.37, 3.23], [2.2, 1.19, 3.76], [5.36, 0.32, 8.44], [1.78, 0.03, 1.07], [6.08, 6.76, 2.1], [8.37, 9.75, 5.69], [7.92, 0.76, 7.61], [7.39, 10.14, 10.04], [10.53, 10.63, 4.54], [7.01, 2.71, 6.03], [3.87, 3.21, 0.04], [5.29, 5.38, 9.24], [7.54, 9.45, 1.79], [2.68, 4.9, 9.04], [7.93, 5.58, 4.44], [4.96, 2.78, 8.02], [3.7, 8.84, 1.43], [1.67, 10.48, 9.34], [5.26, 7.42, 5.12], [1.03, 5.0, 6.87], [8.6, 1.12, 0.73], [4.99, 8.96, 7.32], [6.07, 10.87, 5.78], [0.97, 8.68, 0.06], [3.78, 6.06, 0.42], [7.81, 3.25, 3.12], [5.94, 8.28, 0.05], [7.76, 0.43, 3.75], [10.79, 9.61, 7.0], [10.65, 2.01, 2.69], [9.49, 7.62, 1.23], [3.53, 6.38, 7.02], [2.92, 6.19, 4.02], [5.21, 4.62, 3.97], [0.37, 3.46, 8.64], [5.65, 5.19, 6.63], [4.67, 1.79, 5.03], [0.88, 5.0, 10.68], [2.62, 1.8, 9.19], [3.5, 4.1, 6.0], [7.85, 5.03, 8.13], [3.67, 8.71, 9.55], [10.22, 10.93, 9.65], [9.48, 8.26, 9.52], [1.38, 7.49, 8.59], [9.73, 8.14, 4.11], [0.69, 6.86, 4.93], [7.99, 6.97, 6.39], [0.94, 6.71, 2.12], [4.36, 10.9, 10.75], [8.98, 2.78, 9.46], [7.09, 8.22, 8.27], [1.22, 9.23, 3.17], [2.12, 4.34, 2.08], [9.13, 3.91, 0.97], [10.86, 1.29, 7.65], [10.36, 5.13, 3.57], [2.32, 9.1, 6.1], [9.92, 1.99, 5.41], [9.97, 5.53, 9.42], [1.23, 3.67, 4.59], [7.67, 6.6, 10.3], [1.96, 1.91, 6.46], [0.33, 2.27, 10.88], [6.46, 4.48, 0.98], [5.82, 1.81, 2.23], [6.99, 8.68, 3.97], [9.59, 4.35, 5.93], [10.22, 6.74, 7.34]], "Ta": [[2.83, 9.78, 0.12], [8.51, 6.77, 8.39], [10.15, 3.81, 10.47], [0.85, 1.33, 9.33], [4.25, 4.59, 7.92], [2.68, 4.62, 0.27], [4.32, 5.83, 5.18], [0.75, 5.62, 8.57], [2.81, 2.47, 5.0], [0.11, 8.35, 1.7], [6.19, 1.27, 6.96], [1.28, 5.42, 3.45], [8.6, 9.7, 3.56], [5.86, 0.83, 3.79]]}}, "density": {"method": "The volume that VASP's r²SCAN+rVV10 gave after the learned potential's quench.", "known_error": "It was 4% from the measured density (root mean square) in 45 oxide glasses and dense films.", "g_per_cm3": 8.55}, "thermal_conductivity": {"method": "Calculated by the harmonic theory of Allen and Feldman, in r²SCAN+rVV10 without spin, by our plane-wave PAW DFT code. That relaxed the cell's atoms again at its volume, to 0.003 eV/Å, and found its force constants by perturbation theory, at 500 eV and Γ. They were interpolated to 4×4×4 wavevectors, with the long-ranged forces of the Born charges. A mode's diffusivity sums its couplings to the others by the heat flux, and we gave that sum's delta function a Gaussian's standard deviation of 1.1 meV, which is four spacings of the lower half of the modes. The modes have Bose–Einstein statistics, and the structure is frozen at every temperature. Anharmonicity, the long free paths of sound waves, any electrons' heat and a film's interfaces are left out.", "known_error": "It usually reads low, and it failed its check on films. For about 55 bulk oxide glasses at room temperature, it gave a median 0.8 of the measured value, and 0.65 to 1.1 for eight in ten. About a quarter of those were measured as diffusivities, which we multiplied by our own heat capacities. For 19 oxide and nitride films the median was 0.8 too, but that range was 0.5 to 1.6, and it predicted the changes between one laboratory's films no better than assuming none. In–Zn and In–Ga–Zn oxides read 0.45 to 0.75, and no oxide of Hf or Zr could be checked. Other temperatures are nearly unchecked, and the cold values can be much lower still, as Si₃N₄'s was at 100 K.", "at_300_k_w_per_m_k": 0.73, "along_x_y_and_z_at_300_k_w_per_m_k": [0.776, 0.742, 0.673], "by_temperature_w_per_m_k": {"100 K": 0.359, "150 K": 0.49, "200 K": 0.593, "250 K": 0.671, "300 K": 0.73, "400 K": 0.808, "500 K": 0.853, "600 K": 0.881}}, "dielectric_response": {"method": "Perturbation theory in r²SCAN+rVV10 by our DFT code, on a shifted 2×2×2 mesh, with the ions' part from the harmonic modes at Γ. One soft mode can dominate that part in a cell.", "known_error": "These weren't themselves checked against measurements. In 356 oxide cells both constants were a median 2% above those of a method in VASP, whose static constant erred by about 25% against measured oxides. That one was 1.6 to 1.8 times too high for five of nine films with much La or Zr, and only 0.4 to 0.6 of the four highest measured constants, those of Nb₂O₅, SrTa₂O₆, LaLuO₃ and a bismuth borate.", "electronic_dielectric_constant": 4.32, "static_dielectric_constant": 18.5, "mean_born_charges_e": {"Hf": 5.17, "O": -2.47, "Ta": 5.87}}, "run_times": ["r²SCAN+rVV10 relaxation, perturbation theory with a field and Allen–Feldman sums in our DFT code (103 atoms): 733 s on 16 vCPUs (AMD EPYC)."]}